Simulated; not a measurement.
{"series": "A free film of ZrO2, 6 layers of cations thick, with 4 in each, at its crystal's own lattice, doped with 1 × (2 N for O and 1 O vacancy) in the cell", "what_changes": "the phase and its face", "about": "These values are gathered from the members' own records, and the series may have further members that aren't given here. A pair of members is compared in the methods that have both. The methods disagree on it if two put it in opposite orders, each by more than any stated margin, and it's otherwise too close to tell if one is within that margin. Signs are counted likewise. A percentage is null where the mean size is within the margin. Agreement between methods doesn't show that they're right.", "quantities": [{"quantity": "the segregation energy from the middle to the top layer, in eV for each atom of the first-named dopant", "methods_and_checks": ["Single points, in VASP unless another code is named, on r²SCAN+rVV10 structures that the learned potential PET-MAD searched, at 0 K with static nuclei. One-shot HSE06 is HSE06's energy and levels on r²SCAN+rVV10's orbitals, without self-consistency. Each member is in the lowest form that was found to keep its phase and its dopants' depth, and their sites in those needn't be alike. r²SCAN+rVV10's segregation energies, against 4 estimated from annealed surfaces (Y in ZrO2 and Al2O3, Ca in MgO and Mg in Al2O3): 143% off on average (our mark is 50%), and 3 are too large in size; 4 of 4 have the right sign. This missed our marks. Their trends across dopants, and the solution energies, are unchecked. A search with twice the effort, from another seed, found a lower form, by over 0.05 eV a cell, in 3 of 35 of the dopants' depths that keep their phase. The largest gain was 1.05 eV a cell, or 70% of their mean solution energy."], "members": [{"member": "antipolar orthorhombic (Pbca), (001)", "note": "Its record lists doubts. With the dopants in the second layer, the O vacancy has ended at or partly at the top face, so the values there include its own segregation. With the dopants in the middle, the bonds of a face's layer change by 0.33 Å, though the film passes our mark, so the values that count from it include that rearrangement. Both faces are grooved, as each outer plane has only half of its cations, in ridges. The layers here are equal groups of cations in order of height, so the top one is the ridge and half of the plane under it, and the second has the rest of that plane and half of the next. The middle has that one's other half, so a dopant there can lie as near a face as one in the second layer. Depths count from halfway up the ridge.", "r²SCAN+rVV10": -1.002, "r²SCAN": -0.952, "PBEsol": -0.886, "LDA": -0.943, "one-shot HSE06": -0.931}, {"member": "monoclinic (P2₁/c), (-111)", "note": "Its record lists doubts. With the dopants in the second layer, the O vacancy has ended at or partly at the top face, so the values there include its own segregation.", "r²SCAN+rVV10": -0.543, "r²SCAN": -0.512, "PBEsol": -0.49, "LDA": -0.535, "one-shot HSE06": -0.49}, {"member": "monoclinic (P2₁/c), (001)", "note": "Its record lists doubts. With the dopants in the second layer, the O vacancy has ended at or partly at the top face, so the values there include its own segregation.", "r²SCAN+rVV10": -0.575, "r²SCAN": -0.521, "PBEsol": -0.534, "LDA": -0.657, "one-shot HSE06": -0.484}, {"member": "monoclinic (P2₁/c), (111)", "note": "Its record lists doubts. With the dopants in the second layer, the O vacancy has ended at or partly at the top face, so the values there include its own segregation.", "r²SCAN+rVV10": -0.571, "r²SCAN": -0.531, "PBEsol": -0.506, "LDA": -0.572, "one-shot HSE06": -0.506}, {"member": "polar orthorhombic (Pca2₁), (001), with 2 × (OH⁻ added on the polarisation's positive face and H⁺ added on its negative one)", "note": "Its record lists doubts. With the dopants in the middle, the bonds of a face's layer change by 0.39 Å, though the film passes our mark, so the values that count from it include that rearrangement. Its top is the polarisation's negative face.", "r²SCAN+rVV10": -0.941, "r²SCAN": -0.922, "PBEsol": -0.861, "LDA": -0.92, "one-shot HSE06": -0.874}, {"member": "polar orthorhombic (Pca2₁), (010)", "note": "Its record lists doubts. With the dopants in the middle, the bonds of a face's layer change by 0.32 Å, though the film passes our mark, so the values that count from it include that rearrangement.", "r²SCAN+rVV10": -0.097, "r²SCAN": -0.058, "PBEsol": -0.057, "LDA": -0.125, "one-shot HSE06": -0.041}, {"member": "polar orthorhombic (Pca2₁), (100)", "note": "Its record lists doubts. With the dopants in the middle, the bonds of a face's layer change by 0.30 Å, though the film passes our mark, so the values that count from it include that rearrangement.", "r²SCAN+rVV10": -0.332, "r²SCAN": -0.322, "PBEsol": -0.306, "LDA": -0.343, "one-shot HSE06": -0.356}, {"member": "polar orthorhombic (Pca2₁), (111), with 1 × (OH⁻ added on the polarisation's positive face and H⁺ added on its negative one)", "note": "Its record lists doubts. Its top is the polarisation's negative face.", "r²SCAN+rVV10": -0.696, "r²SCAN": -0.691, "PBEsol": -0.53, "LDA": -0.508, "one-shot HSE06": -0.621}, {"member": "tetragonal (P4₂/nmc), (101)", "note": "Its record lists doubts. With the dopants in the middle, the bonds of a face's layer change by 0.38 Å, though the film passes our mark, so the values that count from it include that rearrangement.", "r²SCAN+rVV10": -0.485, "r²SCAN": -0.497, "PBEsol": -0.488, "LDA": -0.483, "one-shot HSE06": -0.525}], "agreement": {"margin": 0.03, "all methods": {"on_each_member's_sign": {"agree": 9, "disagree": 0}, "on_each_pair's_order": {"agree": 25, "disagree": 4, "too_close_to_tell": 7}}, "r²SCAN against r²SCAN+rVV10": {"on_each_member's_sign": {"agree": 9, "disagree": 0}, "on_each_pair's_order": {"agree": 30, "disagree": 0, "too_close_to_tell": 6}, "mean_difference": 0.0262, "mean_absolute_difference_as_percent_of_the_mean_size": 5.0, "mean_absolute_difference_in_changes_between_members_as_percent_of_their_mean_size": 8.1}, "PBEsol against r²SCAN+rVV10": {"on_each_member's_sign": {"agree": 9, "disagree": 0}, "on_each_pair's_order": {"agree": 29, "disagree": 0, "too_close_to_tell": 7}, "mean_difference": 0.0649, "mean_absolute_difference_as_percent_of_the_mean_size": 11.3, "mean_absolute_difference_in_changes_between_members_as_percent_of_their_mean_size": 17.8}, "LDA against r²SCAN+rVV10": {"on_each_member's_sign": {"agree": 9, "disagree": 0}, "on_each_pair's_order": {"agree": 29, "disagree": 2, "too_close_to_tell": 5}, "mean_difference": 0.0173, "mean_absolute_difference_as_percent_of_the_mean_size": 7.6, "mean_absolute_difference_in_changes_between_members_as_percent_of_their_mean_size": 24.0}, "one-shot HSE06 against r²SCAN+rVV10": {"on_each_member's_sign": {"agree": 9, "disagree": 0}, "on_each_pair's_order": {"agree": 30, "disagree": 2, "too_close_to_tell": 4}, "mean_difference": 0.046, "mean_absolute_difference_as_percent_of_the_mean_size": 10.3, "mean_absolute_difference_in_changes_between_members_as_percent_of_their_mean_size": 14.7}}}, {"quantity": "the segregation energy from the middle to the second layer, in eV for each atom of the first-named dopant", "methods_and_checks": ["Single points, in VASP unless another code is named, on r²SCAN+rVV10 structures that the learned potential PET-MAD searched, at 0 K with static nuclei. One-shot HSE06 is HSE06's energy and levels on r²SCAN+rVV10's orbitals, without self-consistency. Each member is in the lowest form that was found to keep its phase and its dopants' depth, and their sites in those needn't be alike. r²SCAN+rVV10's segregation energies, against 4 estimated from annealed surfaces (Y in ZrO2 and Al2O3, Ca in MgO and Mg in Al2O3): 143% off on average (our mark is 50%), and 3 are too large in size; 4 of 4 have the right sign. This missed our marks. Their trends across dopants, and the solution energies, are unchecked. A search with twice the effort, from another seed, found a lower form, by over 0.05 eV a cell, in 3 of 35 of the dopants' depths that keep their phase. The largest gain was 1.05 eV a cell, or 70% of their mean solution energy."], "members": [{"member": "antipolar orthorhombic (Pbca), (001)", "note": "Its record lists doubts. With the dopants in the second layer, the O vacancy has ended at or partly at the top face, so the values there include its own segregation. With the dopants in the middle, the bonds of a face's layer change by 0.33 Å, though the film passes our mark, so the values that count from it include that rearrangement. Both faces are grooved, as each outer plane has only half of its cations, in ridges. The layers here are equal groups of cations in order of height, so the top one is the ridge and half of the plane under it, and the second has the rest of that plane and half of the next. The middle has that one's other half, so a dopant there can lie as near a face as one in the second layer. Depths count from halfway up the ridge.", "r²SCAN+rVV10": -0.534, "r²SCAN": -0.523, "PBEsol": -0.49, "LDA": -0.493, "one-shot HSE06": -0.547}, {"member": "monoclinic (P2₁/c), (-111)", "note": "Its record lists doubts. With the dopants in the second layer, the O vacancy has ended at or partly at the top face, so the values there include its own segregation.", "r²SCAN+rVV10": -0.496, "r²SCAN": -0.438, "PBEsol": -0.45, "LDA": -0.568, "one-shot HSE06": -0.447}, {"member": "monoclinic (P2₁/c), (001)", "note": "Its record lists doubts. With the dopants in the second layer, the O vacancy has ended at or partly at the top face, so the values there include its own segregation.", "r²SCAN+rVV10": -0.306, "r²SCAN": -0.282, "PBEsol": -0.211, "LDA": -0.248, "one-shot HSE06": -0.263}, {"member": "monoclinic (P2₁/c), (111)", "note": "Its record lists doubts. With the dopants in the second layer, the O vacancy has ended at or partly at the top face, so the values there include its own segregation.", "r²SCAN+rVV10": -0.393, "r²SCAN": -0.381, "PBEsol": -0.362, "LDA": -0.359, "one-shot HSE06": -0.377}, {"member": "polar orthorhombic (Pca2₁), (010)", "note": "Its record lists doubts. With the dopants in the middle, the bonds of a face's layer change by 0.32 Å, though the film passes our mark, so the values that count from it include that rearrangement.", "r²SCAN+rVV10": -0.107, "r²SCAN": -0.076, "PBEsol": -0.042, "LDA": -0.071, "one-shot HSE06": -0.023}, {"member": "polar orthorhombic (Pca2₁), (100)", "note": "Its record lists doubts. With the dopants in the middle, the bonds of a face's layer change by 0.30 Å, though the film passes our mark, so the values that count from it include that rearrangement.", "r²SCAN+rVV10": -0.214, "r²SCAN": -0.208, "PBEsol": -0.234, "LDA": -0.246, "one-shot HSE06": -0.272}, {"member": "tetragonal (P4₂/nmc), (101)", "note": "Its record lists doubts. With the dopants in the middle, the bonds of a face's layer change by 0.38 Å, though the film passes our mark, so the values that count from it include that rearrangement.", "r²SCAN+rVV10": -0.563, "r²SCAN": -0.566, "PBEsol": -0.567, "LDA": -0.593, "one-shot HSE06": -0.604}], "agreement": {"margin": 0.03, "all methods": {"on_each_member's_sign": {"agree": 6, "disagree": 0, "too_close_to_tell": 1}, "on_each_pair's_order": {"agree": 17, "disagree": 1, "too_close_to_tell": 3}}, "r²SCAN against r²SCAN+rVV10": {"on_each_member's_sign": {"agree": 7, "disagree": 0}, "on_each_pair's_order": {"agree": 20, "disagree": 0, "too_close_to_tell": 1}, "mean_difference": 0.0199, "mean_absolute_difference_as_percent_of_the_mean_size": 5.5, "mean_absolute_difference_in_changes_between_members_as_percent_of_their_mean_size": 11.2}, "PBEsol against r²SCAN+rVV10": {"on_each_member's_sign": {"agree": 7, "disagree": 0}, "on_each_pair's_order": {"agree": 19, "disagree": 0, "too_close_to_tell": 2}, "mean_difference": 0.0367, "mean_absolute_difference_as_percent_of_the_mean_size": 11.7, "mean_absolute_difference_in_changes_between_members_as_percent_of_their_mean_size": 22.7}, "LDA against r²SCAN+rVV10": {"on_each_member's_sign": {"agree": 7, "disagree": 0}, "on_each_pair's_order": {"agree": 17, "disagree": 1, "too_close_to_tell": 3}, "mean_difference": 0.005, "mean_absolute_difference_as_percent_of_the_mean_size": 11.6, "mean_absolute_difference_in_changes_between_members_as_percent_of_their_mean_size": 27.4}, "one-shot HSE06 against r²SCAN+rVV10": {"on_each_member's_sign": {"agree": 6, "disagree": 0, "too_close_to_tell": 1}, "on_each_pair's_order": {"agree": 19, "disagree": 0, "too_close_to_tell": 2}, "mean_difference": 0.0114, "mean_absolute_difference_as_percent_of_the_mean_size": 11.6, "mean_absolute_difference_in_changes_between_members_as_percent_of_their_mean_size": 30.1}}}, {"quantity": "the segregation energy from the second to the top layer, in eV for each atom of the first-named dopant", "methods_and_checks": ["Single points, in VASP unless another code is named, on r²SCAN+rVV10 structures that the learned potential PET-MAD searched, at 0 K with static nuclei. One-shot HSE06 is HSE06's energy and levels on r²SCAN+rVV10's orbitals, without self-consistency. Each member is in the lowest form that was found to keep its phase and its dopants' depth, and their sites in those needn't be alike. r²SCAN+rVV10's segregation energies, against 4 estimated from annealed surfaces (Y in ZrO2 and Al2O3, Ca in MgO and Mg in Al2O3): 143% off on average (our mark is 50%), and 3 are too large in size; 4 of 4 have the right sign. This missed our marks. Their trends across dopants, and the solution energies, are unchecked. A search with twice the effort, from another seed, found a lower form, by over 0.05 eV a cell, in 3 of 35 of the dopants' depths that keep their phase. The largest gain was 1.05 eV a cell, or 70% of their mean solution energy."], "members": [{"member": "antipolar orthorhombic (Pbca), (001)", "note": "Its record lists doubts. With the dopants in the second layer, the O vacancy has ended at or partly at the top face, so the values there include its own segregation. With the dopants in the middle, the bonds of a face's layer change by 0.33 Å, though the film passes our mark, so the values that count from it include that rearrangement. Both faces are grooved, as each outer plane has only half of its cations, in ridges. The layers here are equal groups of cations in order of height, so the top one is the ridge and half of the plane under it, and the second has the rest of that plane and half of the next. The middle has that one's other half, so a dopant there can lie as near a face as one in the second layer. Depths count from halfway up the ridge.", "r²SCAN+rVV10": -0.468, "r²SCAN": -0.429, "PBEsol": -0.397, "LDA": -0.449, "one-shot HSE06": -0.384}, {"member": "monoclinic (P2₁/c), (-111)", "note": "Its record lists doubts. With the dopants in the second layer, the O vacancy has ended at or partly at the top face, so the values there include its own segregation.", "r²SCAN+rVV10": -0.048, "r²SCAN": -0.074, "PBEsol": -0.04, "LDA": 0.033, "one-shot HSE06": -0.043}, {"member": "monoclinic (P2₁/c), (001)", "note": "Its record lists doubts. With the dopants in the second layer, the O vacancy has ended at or partly at the top face, so the values there include its own segregation.", "r²SCAN+rVV10": -0.27, "r²SCAN": -0.239, "PBEsol": -0.324, "LDA": -0.408, "one-shot HSE06": -0.221}, {"member": "monoclinic (P2₁/c), (111)", "note": "Its record lists doubts. With the dopants in the second layer, the O vacancy has ended at or partly at the top face, so the values there include its own segregation.", "r²SCAN+rVV10": -0.179, "r²SCAN": -0.15, "PBEsol": -0.144, "LDA": -0.214, "one-shot HSE06": -0.129}, {"member": "polar orthorhombic (Pca2₁), (010)", "note": "Its record lists doubts. With the dopants in the middle, the bonds of a face's layer change by 0.32 Å, though the film passes our mark, so the values that count from it include that rearrangement.", "r²SCAN+rVV10": 0.01, "r²SCAN": 0.019, "PBEsol": -0.014, "LDA": -0.054, "one-shot HSE06": -0.018}, {"member": "polar orthorhombic (Pca2₁), (100)", "note": "Its record lists doubts. With the dopants in the middle, the bonds of a face's layer change by 0.30 Å, though the film passes our mark, so the values that count from it include that rearrangement.", "r²SCAN+rVV10": -0.119, "r²SCAN": -0.114, "PBEsol": -0.072, "LDA": -0.097, "one-shot HSE06": -0.084}, {"member": "tetragonal (P4₂/nmc), (101)", "note": "Its record lists doubts. With the dopants in the middle, the bonds of a face's layer change by 0.38 Å, though the film passes our mark, so the values that count from it include that rearrangement.", "r²SCAN+rVV10": 0.078, "r²SCAN": 0.069, "PBEsol": 0.079, "LDA": 0.11, "one-shot HSE06": 0.079}], "agreement": {"margin": 0.03, "all methods": {"on_each_member's_sign": {"agree": 5, "disagree": 1, "too_close_to_tell": 1}, "on_each_pair's_order": {"agree": 20, "disagree": 1}}, "r²SCAN against r²SCAN+rVV10": {"on_each_member's_sign": {"agree": 6, "disagree": 0, "too_close_to_tell": 1}, "on_each_pair's_order": {"agree": 21, "disagree": 0}, "mean_difference": 0.0111, "mean_absolute_difference_as_percent_of_the_mean_size": 12.6, "mean_absolute_difference_in_changes_between_members_as_percent_of_their_mean_size": 12.8}, "PBEsol against r²SCAN+rVV10": {"on_each_member's_sign": {"agree": 6, "disagree": 0, "too_close_to_tell": 1}, "on_each_pair's_order": {"agree": 20, "disagree": 0, "too_close_to_tell": 1}, "mean_difference": 0.012, "mean_absolute_difference_as_percent_of_the_mean_size": 20.5, "mean_absolute_difference_in_changes_between_members_as_percent_of_their_mean_size": 23.7}, "LDA against r²SCAN+rVV10": {"on_each_member's_sign": {"agree": 5, "disagree": 1, "too_close_to_tell": 1}, "on_each_pair's_order": {"agree": 20, "disagree": 1}, "mean_difference": -0.0119, "mean_absolute_difference_as_percent_of_the_mean_size": 33.4, "mean_absolute_difference_in_changes_between_members_as_percent_of_their_mean_size": 38.9}, "one-shot HSE06 against r²SCAN+rVV10": {"on_each_member's_sign": {"agree": 6, "disagree": 0, "too_close_to_tell": 1}, "on_each_pair's_order": {"agree": 20, "disagree": 0, "too_close_to_tell": 1}, "mean_difference": 0.028, "mean_absolute_difference_as_percent_of_the_mean_size": 21.5, "mean_absolute_difference_in_changes_between_members_as_percent_of_their_mean_size": 20.5}}}, {"quantity": "the solution energy in the middle, against free NH3 and H2O at 0 K, in eV for each atom of the first-named dopant", "methods_and_checks": ["Single points, in VASP unless another code is named, on r²SCAN+rVV10 structures that the learned potential PET-MAD searched, at 0 K with static nuclei. One-shot HSE06 is HSE06's energy and levels on r²SCAN+rVV10's orbitals, without self-consistency. Each member is in the lowest form that was found to keep its phase and its dopants' depth, and their sites in those needn't be alike. r²SCAN+rVV10's segregation energies, against 4 estimated from annealed surfaces (Y in ZrO2 and Al2O3, Ca in MgO and Mg in Al2O3): 143% off on average (our mark is 50%), and 3 are too large in size; 4 of 4 have the right sign. This missed our marks. Their trends across dopants, and the solution energies, are unchecked. A search with twice the effort, from another seed, found a lower form, by over 0.05 eV a cell, in 3 of 35 of the dopants' depths that keep their phase. The largest gain was 1.05 eV a cell, or 70% of their mean solution energy."], "members": [{"member": "antipolar orthorhombic (Pbca), (001)", "note": "Its record lists doubts. With the dopants in the second layer, the O vacancy has ended at or partly at the top face, so the values there include its own segregation. With the dopants in the middle, the bonds of a face's layer change by 0.33 Å, though the film passes our mark, so the values that count from it include that rearrangement. Both faces are grooved, as each outer plane has only half of its cations, in ridges. The layers here are equal groups of cations in order of height, so the top one is the ridge and half of the plane under it, and the second has the rest of that plane and half of the next. The middle has that one's other half, so a dopant there can lie as near a face as one in the second layer. Depths count from halfway up the ridge.", "r²SCAN+rVV10": 3.147, "r²SCAN": 3.056, "PBEsol": 2.737, "LDA": 2.981, "one-shot HSE06": 2.788}, {"member": "monoclinic (P2₁/c), (-111)", "note": "Its record lists doubts. With the dopants in the second layer, the O vacancy has ended at or partly at the top face, so the values there include its own segregation.", "r²SCAN+rVV10": 3.262, "r²SCAN": 3.186, "PBEsol": 2.896, "LDA": 3.16, "one-shot HSE06": 2.96}, {"member": "monoclinic (P2₁/c), (001)", "note": "Its record lists doubts. With the dopants in the second layer, the O vacancy has ended at or partly at the top face, so the values there include its own segregation.", "r²SCAN+rVV10": 3.249, "r²SCAN": 3.185, "PBEsol": 2.869, "LDA": 3.1, "one-shot HSE06": 2.959}, {"member": "monoclinic (P2₁/c), (111)", "note": "Its record lists doubts. With the dopants in the second layer, the O vacancy has ended at or partly at the top face, so the values there include its own segregation.", "r²SCAN+rVV10": 3.259, "r²SCAN": 3.183, "PBEsol": 2.9, "LDA": 3.163, "one-shot HSE06": 2.957}, {"member": "polar orthorhombic (Pca2₁), (001), with 2 × (OH⁻ added on the polarisation's positive face and H⁺ added on its negative one)", "note": "Its record lists doubts. With the dopants in the middle, the bonds of a face's layer change by 0.39 Å, though the film passes our mark, so the values that count from it include that rearrangement. Its top is the polarisation's negative face.", "r²SCAN+rVV10": 2.958, "r²SCAN": 2.884, "PBEsol": 2.615, "LDA": 2.881, "one-shot HSE06": 2.647}, {"member": "polar orthorhombic (Pca2₁), (010)", "note": "Its record lists doubts. With the dopants in the middle, the bonds of a face's layer change by 0.32 Å, though the film passes our mark, so the values that count from it include that rearrangement.", "r²SCAN+rVV10": 2.704, "r²SCAN": 2.635, "PBEsol": 2.371, "LDA": 2.626, "one-shot HSE06": 2.441}, {"member": "polar orthorhombic (Pca2₁), (100)", "note": "Its record lists doubts. With the dopants in the middle, the bonds of a face's layer change by 0.30 Å, though the film passes our mark, so the values that count from it include that rearrangement.", "r²SCAN+rVV10": 3.333, "r²SCAN": 3.277, "PBEsol": 2.904, "LDA": 3.098, "one-shot HSE06": 3.03}, {"member": "polar orthorhombic (Pca2₁), (111), with 1 × (OH⁻ added on the polarisation's positive face and H⁺ added on its negative one)", "note": "Its record lists doubts. Its top is the polarisation's negative face.", "r²SCAN+rVV10": 3.109, "r²SCAN": 3.053, "PBEsol": 2.731, "LDA": 2.922, "one-shot HSE06": 2.817}, {"member": "tetragonal (P4₂/nmc), (101)", "note": "Its record lists doubts. With the dopants in the middle, the bonds of a face's layer change by 0.38 Å, though the film passes our mark, so the values that count from it include that rearrangement.", "r²SCAN+rVV10": 2.978, "r²SCAN": 2.902, "PBEsol": 2.646, "LDA": 2.929, "one-shot HSE06": 2.679}], "agreement": {"margin": 0.03, "all methods": {"on_each_member's_sign": {"agree": 9, "disagree": 0}, "on_each_pair's_order": {"agree": 27, "disagree": 2, "too_close_to_tell": 7}}, "r²SCAN against r²SCAN+rVV10": {"on_each_member's_sign": {"agree": 9, "disagree": 0}, "on_each_pair's_order": {"agree": 31, "disagree": 0, "too_close_to_tell": 5}, "mean_difference": -0.0709, "mean_absolute_difference_as_percent_of_the_mean_size": 2.3, "mean_absolute_difference_in_changes_between_members_as_percent_of_their_mean_size": 5.6}, "PBEsol against r²SCAN+rVV10": {"on_each_member's_sign": {"agree": 9, "disagree": 0}, "on_each_pair's_order": {"agree": 29, "disagree": 0, "too_close_to_tell": 7}, "mean_difference": -0.37, "mean_absolute_difference_as_percent_of_the_mean_size": 11.9, "mean_absolute_difference_in_changes_between_members_as_percent_of_their_mean_size": 17.2}, "LDA against r²SCAN+rVV10": {"on_each_member's_sign": {"agree": 9, "disagree": 0}, "on_each_pair's_order": {"agree": 28, "disagree": 2, "too_close_to_tell": 6}, "mean_difference": -0.127, "mean_absolute_difference_as_percent_of_the_mean_size": 4.1, "mean_absolute_difference_in_changes_between_members_as_percent_of_their_mean_size": 31.5}, "one-shot HSE06 against r²SCAN+rVV10": {"on_each_member's_sign": {"agree": 9, "disagree": 0}, "on_each_pair's_order": {"agree": 31, "disagree": 0, "too_close_to_tell": 5}, "mean_difference": -0.302, "mean_absolute_difference_as_percent_of_the_mean_size": 9.7, "mean_absolute_difference_in_changes_between_members_as_percent_of_their_mean_size": 11.4}}}, {"quantity": "the solution energy in the top layer, against free NH3 and H2O at 0 K, in eV for each atom of the first-named dopant", "methods_and_checks": ["Single points, in VASP unless another code is named, on r²SCAN+rVV10 structures that the learned potential PET-MAD searched, at 0 K with static nuclei. One-shot HSE06 is HSE06's energy and levels on r²SCAN+rVV10's orbitals, without self-consistency. Each member is in the lowest form that was found to keep its phase and its dopants' depth, and their sites in those needn't be alike. r²SCAN+rVV10's segregation energies, against 4 estimated from annealed surfaces (Y in ZrO2 and Al2O3, Ca in MgO and Mg in Al2O3): 143% off on average (our mark is 50%), and 3 are too large in size; 4 of 4 have the right sign. This missed our marks. Their trends across dopants, and the solution energies, are unchecked. A search with twice the effort, from another seed, found a lower form, by over 0.05 eV a cell, in 3 of 35 of the dopants' depths that keep their phase. The largest gain was 1.05 eV a cell, or 70% of their mean solution energy."], "members": [{"member": "antipolar orthorhombic (Pbca), (001)", "note": "Its record lists doubts. With the dopants in the second layer, the O vacancy has ended at or partly at the top face, so the values there include its own segregation. With the dopants in the middle, the bonds of a face's layer change by 0.33 Å, though the film passes our mark, so the values that count from it include that rearrangement. Both faces are grooved, as each outer plane has only half of its cations, in ridges. The layers here are equal groups of cations in order of height, so the top one is the ridge and half of the plane under it, and the second has the rest of that plane and half of the next. The middle has that one's other half, so a dopant there can lie as near a face as one in the second layer. Depths count from halfway up the ridge.", "r²SCAN+rVV10": 2.145, "r²SCAN": 2.104, "PBEsol": 1.851, "LDA": 2.039, "one-shot HSE06": 1.857}, {"member": "monoclinic (P2₁/c), (-111)", "note": "Its record lists doubts. With the dopants in the second layer, the O vacancy has ended at or partly at the top face, so the values there include its own segregation.", "r²SCAN+rVV10": 2.718, "r²SCAN": 2.674, "PBEsol": 2.406, "LDA": 2.625, "one-shot HSE06": 2.47}, {"member": "monoclinic (P2₁/c), (001)", "note": "Its record lists doubts. With the dopants in the second layer, the O vacancy has ended at or partly at the top face, so the values there include its own segregation.", "r²SCAN+rVV10": 2.673, "r²SCAN": 2.665, "PBEsol": 2.335, "LDA": 2.444, "one-shot HSE06": 2.475}, {"member": "monoclinic (P2₁/c), (111)", "note": "Its record lists doubts. With the dopants in the second layer, the O vacancy has ended at or partly at the top face, so the values there include its own segregation.", "r²SCAN+rVV10": 2.688, "r²SCAN": 2.652, "PBEsol": 2.394, "LDA": 2.591, "one-shot HSE06": 2.451}, {"member": "polar orthorhombic (Pca2₁), (001), with 2 × (OH⁻ added on the polarisation's positive face and H⁺ added on its negative one)", "note": "Its record lists doubts. With the dopants in the middle, the bonds of a face's layer change by 0.39 Å, though the film passes our mark, so the values that count from it include that rearrangement. Its top is the polarisation's negative face.", "r²SCAN+rVV10": 2.016, "r²SCAN": 1.962, "PBEsol": 1.754, "LDA": 1.961, "one-shot HSE06": 1.774}, {"member": "polar orthorhombic (Pca2₁), (010)", "note": "Its record lists doubts. With the dopants in the middle, the bonds of a face's layer change by 0.32 Å, though the film passes our mark, so the values that count from it include that rearrangement.", "r²SCAN+rVV10": 2.607, "r²SCAN": 2.578, "PBEsol": 2.314, "LDA": 2.501, "one-shot HSE06": 2.4}, {"member": "polar orthorhombic (Pca2₁), (100)", "note": "Its record lists doubts. With the dopants in the middle, the bonds of a face's layer change by 0.30 Å, though the film passes our mark, so the values that count from it include that rearrangement.", "r²SCAN+rVV10": 3.001, "r²SCAN": 2.955, "PBEsol": 2.598, "LDA": 2.755, "one-shot HSE06": 2.673}, {"member": "polar orthorhombic (Pca2₁), (111), with 1 × (OH⁻ added on the polarisation's positive face and H⁺ added on its negative one)", "note": "Its record lists doubts. Its top is the polarisation's negative face.", "r²SCAN+rVV10": 2.413, "r²SCAN": 2.361, "PBEsol": 2.201, "LDA": 2.414, "one-shot HSE06": 2.197}, {"member": "tetragonal (P4₂/nmc), (101)", "note": "Its record lists doubts. With the dopants in the middle, the bonds of a face's layer change by 0.38 Å, though the film passes our mark, so the values that count from it include that rearrangement.", "r²SCAN+rVV10": 2.492, "r²SCAN": 2.405, "PBEsol": 2.158, "LDA": 2.446, "one-shot HSE06": 2.154}], "agreement": {"margin": 0.03, "all methods": {"on_each_member's_sign": {"agree": 9, "disagree": 0}, "on_each_pair's_order": {"agree": 29, "disagree": 2, "too_close_to_tell": 5}}, "r²SCAN against r²SCAN+rVV10": {"on_each_member's_sign": {"agree": 9, "disagree": 0}, "on_each_pair's_order": {"agree": 33, "disagree": 0, "too_close_to_tell": 3}, "mean_difference": -0.0441, "mean_absolute_difference_as_percent_of_the_mean_size": 1.7, "mean_absolute_difference_in_changes_between_members_as_percent_of_their_mean_size": 6.7}, "PBEsol against r²SCAN+rVV10": {"on_each_member's_sign": {"agree": 9, "disagree": 0}, "on_each_pair's_order": {"agree": 32, "disagree": 1, "too_close_to_tell": 3}, "mean_difference": -0.305, "mean_absolute_difference_as_percent_of_the_mean_size": 12.1, "mean_absolute_difference_in_changes_between_members_as_percent_of_their_mean_size": 17.1}, "LDA against r²SCAN+rVV10": {"on_each_member's_sign": {"agree": 9, "disagree": 0}, "on_each_pair's_order": {"agree": 31, "disagree": 1, "too_close_to_tell": 4}, "mean_difference": -0.109, "mean_absolute_difference_as_percent_of_the_mean_size": 4.3, "mean_absolute_difference_in_changes_between_members_as_percent_of_their_mean_size": 25.9}, "one-shot HSE06 against r²SCAN+rVV10": {"on_each_member's_sign": {"agree": 9, "disagree": 0}, "on_each_pair's_order": {"agree": 32, "disagree": 1, "too_close_to_tell": 3}, "mean_difference": -0.256, "mean_absolute_difference_as_percent_of_the_mean_size": 10.1, "mean_absolute_difference_in_changes_between_members_as_percent_of_their_mean_size": 16.9}}}, {"quantity": "the change in the top's vacuum level over the bottom's, with the dopants in the top layer, in eV", "methods_and_checks": [{"for": ["antipolar orthorhombic (Pbca), (001)", "monoclinic (P2₁/c), (-111)", "monoclinic (P2₁/c), (001)", "monoclinic (P2₁/c), (111)", "polar orthorhombic (Pca2₁), (010)", "polar orthorhombic (Pca2₁), (100)", "tetragonal (P4₂/nmc), (101)"], "about": "Single points, in VASP unless another code is named, on r²SCAN+rVV10 structures that the learned potential PET-MAD searched, at 0 K with static nuclei. One-shot HSE06 is HSE06's energy and levels on r²SCAN+rVV10's orbitals, without self-consistency. Each member is in the lowest form that was found to keep its phase and its dopants' depth, and their sites in those needn't be alike. It hasn't been checked against measurements. A search with twice the effort, from another seed, found a lower form, by over 0.05 eV a cell, in 3 of 35 of the dopants' depths that keep their phase. The largest gain was 1.05 eV a cell, or 70% of their mean solution energy. A doped film often has several nearly tied forms, and which is lowest can change the vacuum's step by 1 eV, or as much as its whole size."}, {"for": ["polar orthorhombic (Pca2₁), (001), with 2 × (OH⁻ added on the polarisation's positive face and H⁺ added on its negative one)", "polar orthorhombic (Pca2₁), (111), with 1 × (OH⁻ added on the polarisation's positive face and H⁺ added on its negative one)"], "about": "Single points, in VASP unless another code is named, on r²SCAN+rVV10 structures that the learned potential PET-MAD searched, at 0 K with static nuclei. One-shot HSE06 is HSE06's energy and levels on r²SCAN+rVV10's orbitals, without self-consistency. Each member is in the lowest form that was found to keep its phase and its dopants' depth, and their sites in those needn't be alike. It hasn't been checked against measurements. A search with twice the effort, from another seed, found a lower form, by over 0.05 eV a cell, in 3 of 35 of the dopants' depths that keep their phase. The largest gain was 1.05 eV a cell, or 70% of their mean solution energy. With hydrogen on the faces, the levels depend on which of several nearly tied arrangements is lowest. In 33 of our first 94 watered films with several forms, those within 0.1 eV of each other differed by over 0.5 eV in the vacuum's step, and by up to 1.9 eV, or 30% of an ionisation energy. A doped film often has several nearly tied forms, and which is lowest can change the vacuum's step by 1 eV, or as much as its whole size."}], "members": [{"member": "antipolar orthorhombic (Pbca), (001)", "note": "Its record lists doubts. With the dopants in the second layer, the O vacancy has ended at or partly at the top face, so the values there include its own segregation. With the dopants in the middle, the bonds of a face's layer change by 0.33 Å, though the film passes our mark, so the values that count from it include that rearrangement. Both faces are grooved, as each outer plane has only half of its cations, in ridges. The layers here are equal groups of cations in order of height, so the top one is the ridge and half of the plane under it, and the second has the rest of that plane and half of the next. The middle has that one's other half, so a dopant there can lie as near a face as one in the second layer. Depths count from halfway up the ridge.", "r²SCAN+rVV10": -1.03, "r²SCAN": -1.04, "PBEsol": -0.95, "LDA": -0.95}, {"member": "monoclinic (P2₁/c), (-111)", "note": "Its record lists doubts. With the dopants in the second layer, the O vacancy has ended at or partly at the top face, so the values there include its own segregation.", "r²SCAN+rVV10": -0.9, "r²SCAN": -0.9, "PBEsol": -0.83, "LDA": -0.83}, {"member": "monoclinic (P2₁/c), (001)", "note": "Its record lists doubts. With the dopants in the second layer, the O vacancy has ended at or partly at the top face, so the values there include its own segregation. "}, {"member": "monoclinic (P2₁/c), (111)", "note": "Its record lists doubts. With the dopants in the second layer, the O vacancy has ended at or partly at the top face, so the values there include its own segregation.", "r²SCAN+rVV10": -0.68, "r²SCAN": -0.68, "PBEsol": -0.63, "LDA": -0.63}, {"member": "polar orthorhombic (Pca2₁), (001), with 2 × (OH⁻ added on the polarisation's positive face and H⁺ added on its negative one)", "note": "Its record lists doubts. With the dopants in the middle, the bonds of a face's layer change by 0.39 Å, though the film passes our mark, so the values that count from it include that rearrangement. Its top is the polarisation's negative face.", "r²SCAN+rVV10": 1.08, "r²SCAN": 1.08, "PBEsol": 1.04, "LDA": 1.06}, {"member": "polar orthorhombic (Pca2₁), (010)", "note": "Its record lists doubts. With the dopants in the middle, the bonds of a face's layer change by 0.32 Å, though the film passes our mark, so the values that count from it include that rearrangement.", "r²SCAN+rVV10": -1.05, "r²SCAN": -1.06, "PBEsol": -0.97, "LDA": -0.97}, {"member": "polar orthorhombic (Pca2₁), (100)", "note": "Its record lists doubts. With the dopants in the middle, the bonds of a face's layer change by 0.30 Å, though the film passes our mark, so the values that count from it include that rearrangement.", "r²SCAN+rVV10": -0.58, "r²SCAN": -0.59, "PBEsol": -0.55, "LDA": -0.54}, {"member": "polar orthorhombic (Pca2₁), (111), with 1 × (OH⁻ added on the polarisation's positive face and H⁺ added on its negative one)", "note": "Its record lists doubts. Its top is the polarisation's negative face.", "r²SCAN+rVV10": 0.23, "r²SCAN": 0.23, "PBEsol": 0.21, "LDA": 0.2}, {"member": "tetragonal (P4₂/nmc), (101)", "note": "Its record lists doubts. With the dopants in the middle, the bonds of a face's layer change by 0.38 Å, though the film passes our mark, so the values that count from it include that rearrangement.", "r²SCAN+rVV10": -0.58, "r²SCAN": -0.58, "PBEsol": -0.55, "LDA": -0.56}]}, {"quantity": "the segregation energy from the middle to the bottom layer, in eV for each atom of the first-named dopant", "methods_and_checks": ["Single points, in VASP unless another code is named, on r²SCAN+rVV10 structures that the learned potential PET-MAD searched, at 0 K with static nuclei. One-shot HSE06 is HSE06's energy and levels on r²SCAN+rVV10's orbitals, without self-consistency. Each member is in the lowest form that was found to keep its phase and its dopants' depth, and their sites in those needn't be alike. r²SCAN+rVV10's segregation energies, against 4 estimated from annealed surfaces (Y in ZrO2 and Al2O3, Ca in MgO and Mg in Al2O3): 143% off on average (our mark is 50%), and 3 are too large in size; 4 of 4 have the right sign. This missed our marks. Their trends across dopants, and the solution energies, are unchecked. A search with twice the effort, from another seed, found a lower form, by over 0.05 eV a cell, in 3 of 35 of the dopants' depths that keep their phase. The largest gain was 1.05 eV a cell, or 70% of their mean solution energy."], "members": [{"member": "polar orthorhombic (Pca2₁), (001), with 2 × (OH⁻ added on the polarisation's positive face and H⁺ added on its negative one)", "note": "Its record lists doubts. With the dopants in the middle, the bonds of a face's layer change by 0.39 Å, though the film passes our mark, so the values that count from it include that rearrangement. Its top is the polarisation's negative face.", "r²SCAN+rVV10": -0.802, "r²SCAN": -0.793, "PBEsol": -0.789, "LDA": -0.837, "one-shot HSE06": -0.74}, {"member": "polar orthorhombic (Pca2₁), (111), with 1 × (OH⁻ added on the polarisation's positive face and H⁺ added on its negative one)", "note": "Its record lists doubts. Its top is the polarisation's negative face.", "r²SCAN+rVV10": -0.958, "r²SCAN": -0.958, "PBEsol": -0.834, "LDA": -0.822, "one-shot HSE06": -0.963}], "agreement": {"margin": 0.03, "all methods": {"on_each_member's_sign": {"agree": 2, "disagree": 0}, "on_each_pair's_order": {"agree": 0, "disagree": 0, "too_close_to_tell": 1}}, "r²SCAN against r²SCAN+rVV10": {"on_each_member's_sign": {"agree": 2, "disagree": 0}, "on_each_pair's_order": {"agree": 1, "disagree": 0}, "mean_difference": 0.0045, "mean_absolute_difference_as_percent_of_the_mean_size": 0.5, "mean_absolute_difference_in_changes_between_members_as_percent_of_their_mean_size": 5.8}, "PBEsol against r²SCAN+rVV10": {"on_each_member's_sign": {"agree": 2, "disagree": 0}, "on_each_pair's_order": {"agree": 1, "disagree": 0}, "mean_difference": 0.0685, "mean_absolute_difference_as_percent_of_the_mean_size": 7.8, "mean_absolute_difference_in_changes_between_members_as_percent_of_their_mean_size": 71.2}, "LDA against r²SCAN+rVV10": {"on_each_member's_sign": {"agree": 2, "disagree": 0}, "on_each_pair's_order": {"agree": 0, "disagree": 0, "too_close_to_tell": 1}, "mean_difference": 0.0505, "mean_absolute_difference_as_percent_of_the_mean_size": 9.7, "mean_absolute_difference_in_changes_between_members_as_percent_of_their_mean_size": 109.6}, "one-shot HSE06 against r²SCAN+rVV10": {"on_each_member's_sign": {"agree": 2, "disagree": 0}, "on_each_pair's_order": {"agree": 1, "disagree": 0}, "mean_difference": 0.0285, "mean_absolute_difference_as_percent_of_the_mean_size": 3.8, "mean_absolute_difference_in_changes_between_members_as_percent_of_their_mean_size": 42.9}}}]}